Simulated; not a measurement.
{"formula": "SmAu2Si2", "space_group": "I4/mmm", "property": "Bader charges", "method": {"name": "r²SCAN, with Bader's analysis of the density", "program": "our DFT code", "known_error": "In our tests on ten compounds of lanthanides with 4f in the core, our DFT code's charge on the lanthanide was 0.03 to 0.08 e higher than VASP's, and no other element's differed by more."}, "notes": ["A Bader charge is not an oxidation state: in a salt it's usually smaller, and in an alloy it also counts how the atoms share the space.", "Our own script averages the atoms' charges, and gives any maximum of the density on a bond between two like atoms of a non-metal or metalloid to those atoms.", "Electrons between the atoms, as in an electride, count as an atom's unless the density has a maximum there.", "The values leave out spin–orbit coupling.", "The remaining notes are on the crystal's structure and ground state.", "Sm is calculated as trivalent, with its 4f electrons held in the core, so their moment and levels are left out. Its PAW file is pslibrary's, regenerated with an added f projector that was set by agreement with VASP.", "The ground state's values with spin–orbit coupling are our DFT code's without it, plus the changes that VASP finds in r²SCAN, since our DFT code can't add it with our PAW files that hold 4f electrons in the core."], "values": {"mean_charges_e": {"Sm": 1.64, "Au": -0.91, "Si": 0.09}, "mean_basin_volumes_Å3": {"Sm": 18.5, "Au": 21.7, "Si": 15.8}}, "structure": {"cell": {"a": 4.28, "c": 10.207}, "sites": [["Sm", "2a", 0, 0, 0], ["Au", "4d", 0, 0.5, 0.25], ["Si", "4e", 0, 0, 0.3866]], "relaxed_in": "r²SCAN", "starting_structure": "a calculated one from the Materials Project"}, "ground_state": {"method": "r²SCAN", "program": "our DFT code", "energy_above_hull_meV_per_atom": 0, "magnetic_order_without_4f_moments": "none"}, "run_times": {"this_property": ["Our DFT code, r²SCAN single point with Bader charges (5 atoms, 972 k-points): 16 s on 4 vCPUs (AMD EPYC)."]}}